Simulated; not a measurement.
{"formula": "Cu11V6O26", "space_group": "P-1", "property": "pair of antisites", "of": {"defect": "Cu and V on each other's sites", "ends_as": "another defect, in which an exchanged atom lies far from the site that it was given", "charge": 0}, "method": {"name": "r²SCAN supercell, relaxed in a fixed cell", "program": "dft", "known_error": "It wasn't checked against measurement; in our tests larger cells changed it by up to 0.52 eV, and may change it by more where the two atoms aren't neighbours or leave their sites."}, "notes": ["Two nearby atoms of unlike elements, from among Cu and V, were exchanged in an antiferromagnetic supercell of 172 atoms that repeats every 10.9 Å, and all atoms were relaxed in the fixed cell.", "Only the neutral defect was calculated, though in a crystal with a gap a charged one may cost less.", "An element's sites are numbered in the order in which the structure lists them.", "The remaining notes are on the crystal's structure and ground state.", "r²SCAN can choose the wrong magnetic order, or give one to a crystal that really has none."], "caution": "Some of these results are doubtful; see the notes after them.", "structure": {"cell": {"a": 8.046, "b": 8.13, "c": 8.207, "alpha": 106.15, "beta": 107.29, "gamma": 90.99}, "sites": [["Cu", "1a", 0, 0, 0], ["Cu", "2i", 0.1327, 0.7889, 0.257], ["Cu", "2i", 0.1365, 0.3759, 0.1444], ["Cu", "2i", 0.2792, 0.5796, 0.5095], ["Cu", "2i", 0.2796, 0.1625, 0.8571], ["Cu", "2i", 0.4962, 0.295, 0.6623], ["V", "2i", 0.0776, 0.191, 0.4386], ["V", "2i", 0.267, 0.5884, 0.9361], ["V", "2i", 0.4327, 0.0946, 0.2455], ["O", "2i", 0.0251, 1.0041, 0.2495], ["O", "2i", 0.0901, 0.7869, 0.4778], ["O", "2i", 0.1109, 0.3687, 0.3704], ["O", "2i", 0.114, 0.7273, 0.9934], ["O", "2i", 0.1808, 0.38, 0.9272], ["O", "2i", 0.2405, 0.1223, 0.073], ["O", "2i", 0.2604, 0.1853, 0.6113], ["O", "2i", 0.2686, 0.5963, 0.2789], ["O", "2i", 0.2838, 0.5728, 0.7359], ["O", "2i", 0.3755, 0.946, 0.3248], ["O", "2i", 0.3925, 0.9595, 0.8196], ["O", "2i", 0.4681, 0.6657, 0.0885], ["O", "2i", 0.49, 0.29, 0.4232]], "relaxed_in": "r²SCAN", "starting_structure": "a measured one from the Crystallography Open Database"}, "values": {"energy_to_exchange_two_nearby_atoms_eV": 2.4}, "ground_state": {"method": "r²SCAN", "program": "dft", "energy_above_hull_meV_per_atom": 10, "magnetic_order": "antiferromagnetic"}, "notes_on_the_results": {"notes": ["Those differ slightly, which adds to the error of any difference between the runs, and can by itself fail a check.", "The cheapest pair is Cu4–V3 (3.24 Å), whose exchange takes 2.40 eV.", "The exchanged V ends 1.2 Å and the exchanged Cu ends 1.3 Å from the site that it was given, so the energy is that of what the swap turns into, and not of a plain pair of antisites. The distances that shorten by 0.4 Å or more, to under 3.6 Å, are 1 O–V from 3.32 to 1.70 Å, 1 Cu–O from 3.27 to 2.03 Å, 1 Cu–V from 4.14 to 2.96 Å, 1 Cu–O from 3.41 to 2.12 Å, 2 Cu–Cu from 3.47 to 3.05 Å, 1 Cu–V from 4.36 to 3.40 Å and 9 more, which may include new bonds. In all, 1 V and 1 Cu move by 1.2 to 1.3 Å.", "The exchanged atoms' moments: Cu +0.5 μB, against −0.6 on its own site. Each is counted in a sphere whose size follows the atom's shortest bond, so part of a change can come from that. It has a net moment of 2.02 μB. The crystal's gap in r²SCAN is 1.11 eV, and the swap leaves 5.0 electrons in it, about 0.5 eV above the valence band. Its empty levels lie down to about 0.2 eV under the conduction band, and further filled levels lie up to about 0.2 eV above the valence band.", "A learned potential (PET-OMat) gave DFT its first guesses, and found no other low minimum by pushing the atoms around this pair, leaving aside any in which it goes back. Also relaxed: Cu4–V1 (3.52 Å), 0.19 eV higher; Cu5–V2 (3.80 Å), 0.29 eV higher; Cu4–V2 (3.51 Å), 0.40 eV higher; Cu6–V2 (3.14 Å), 0.40 eV higher; Cu2–V1 (3.38 Å), 0.40 eV higher; Cu2–V2 (3.18 Å), 0.57 eV higher; Cu5–V3 (3.28 Å), 0.60 eV higher; Cu5–V1 (3.75 Å), 0.63 eV higher; Cu4–V1 (3.35 Å), 0.65 eV higher; Cu5–V2 (3.35 Å), 0.65 eV higher; Cu5–V1 (3.41 Å), 0.72 eV higher; Cu6–V1 (3.29 Å), 0.72 eV higher; and 5 more. The calculation didn't finish for a second starting structure for Cu6–V3 (3.47 Å), which might be lower. Further pairs were relaxed only with that potential, which puts Cu3–V3 (3.42 Å) higher, though it can misrank them, but can't rule out Cu2–V3 (3.48 Å), Cu1–V2 (4.00 Å), Cu5–V3 (3.26 Å) and 3 more.", "The remaining notes are on the crystal's structure and ground state.", "In rougher runs, whose k-points may differ, another magnetic order lies only 1.9 meV per Cu above the one that is given, and has a gap in r²SCAN that is about 0.3 eV narrower.", "Without a U, the gap in r²SCAN of a compound with moments on an open d shell can be several times too narrow."]}, "run_times": {"this_property": ["Choice of a supercell: 1 s on 16 vCPUs (Intel Xeon).", "The learned potential PET-OMat, relaxations of a supercell with an antisite pair (172 atoms, 25 defect positions): 11 min on 16 vCPUs (AMD EPYC).", "r²SCAN relaxation in a fixed cell, 19 runs (172 atoms, 4 k-points, spin-polarised): from 3.6 min (6 steps) to 12 min (20 steps) on 16 vCPUs (AMD EPYC), summing to 2.1 h.", "r²SCAN single point, 50 runs (spin-polarised): from 26 s (86 atoms, 8 k-points) to 5.5 min (172 atoms, 12 k-points) on 16 vCPUs (AMD EPYC), summing to 2.2 h.", "r²SCAN relaxation in a fixed cell, 3 runs (172 atoms, 4 k-points, spin-polarised): from 2.7 h (10 steps) to 4.2 h (17 steps) on 16 vCPUs (AMD EPYC), summing to 10 h.", "r²SCAN relaxation in a fixed cell (172 atoms, 4 k-points, spin-polarised, 11 steps): 6.3 h on 32 vCPUs (Intel Xeon).", "r²SCAN single point, 7 runs (172 atoms, 4 k-points, spin-polarised): 14 to 19 min each on 16 vCPUs (AMD EPYC), summing to 2.0 h.", "r²SCAN relaxation in a fixed cell, with its SCF unconverged (172 atoms, 4 k-points, spin-polarised, 1 step): 2.4 h on 16 vCPUs (AMD EPYC).", "r²SCAN relaxation in a fixed cell, unfinished (172 atoms, 4 k-points, spin-polarised): 5.0 h on 16 vCPUs (AMD EPYC).", "Together these used 593 vCPU-hours.", "Its runs, timed or not, include those on the perfect crystal."]}}